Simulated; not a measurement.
{"formula": "K3FeO3", "space_group": "C2/m", "property": "relaxed structure and formation energy", "method": {"name": "r²SCAN+U (U = 2.5 eV on Fe)", "program": "dft", "known_error": "On oxides and halides with a U in our tests, it missed measured formation enthalpies by 0.03 eV per atom and volumes by 1% on average. Its competing phases and elements may have used any of our builds. Put on one zero, their energies agreed within 0.13 meV per atom in nine of ten, but about one magnetic run in fifty ended in another state."}, "notes": ["A learned potential took the relaxation's first steps, and DFT finished it. No distortion of lower symmetry was looked for, except any that an order of spins or orbitals brings, so the crystal may be unstable against one.", "The hull is built from a list of measured and predicted phases of these elements, in the same method. Most of those were relaxed by a learned potential and then loosely by DFT, which in a few left the potential's cell as it was.", "The energies of the metals with a U, and of O₂, F₂ and Cl₂, each have a shift that is fitted to measured formation enthalpies.", "A label such as K1 counts that element's sites, in the structure's order.", "The formation energy is relative to bcc K, Fe's fitted energy and O₂'s fitted energy.", "A real form can lie above another if it is made at high pressure or temperature. DFT can also misrank two forms, as r²SCAN puts rutile above anatase, and hcp Co above bcc.", "In our tests on oxides, the gap in r²SCAN with a U missed measured ones by 0.5 eV on average, and was about as often too wide as too narrow.", "r²SCAN+U can choose the wrong magnetic order, or give one to a crystal that really has none."], "structure": {"cell": {"a": 7.137, "b": 11.074, "c": 6.473, "beta": 102.05}, "sites": [["K", "4g", 0, 0.1885, 0], ["K", "4h", 0, 0.2606, 0.5], ["K", "4i", 0.3736, 0, 0.1457], ["Fe", "4i", 0.1702, 0, 0.6436], ["O", "4i", 0.0978, 0, 0.3353], ["O", "8j", 0.2057, 0.3624, 0.2344]], "relaxed_in": "r²SCAN+U (U = 2.5 eV on Fe)", "before_relaxation": {"source": "a measured one from the Crystallography Open Database", "space_group": "C2/m", "cell": {"a": 7.134, "b": 11.123, "c": 6.515, "beta": 102.3}, "sites": [["K", "4g", 0, 0.1894, 0], ["K", "4h", 0, 0.2621, 0.5], ["K", "4i", 0.3735, 0, 0.1468], ["Fe", "4i", 0.1682, 0, 0.644], ["O", "4i", 0.0999, 0, 0.3372], ["O", "8j", 0.2079, 0.3634, 0.235]]}}, "values": {"formation_energy_eV_per_atom": -1.642, "energy_above_hull_meV_per_atom": 10, "band_gap_eV": 2.69, "gap_is_direct": true, "least_direct_gap_eV": 2.69, "density_g_per_cm3": 2.94, "volume_Å3_per_atom": 17.87, "magnetic_order": "antiferromagnetic", "kind_of_order_is_decided_in_this_method": true, "net_moment_μB_per_formula_unit": 0.0, "dimensions_of_bonding": 3, "is_polar": false, "nearest_neighbours_Å": {"Fe–O": 1.85, "K–O": 2.53}, "neighbours": {"K1": "6 O (2 at 2.69, 2 at 2.89 and 2 at 2.99 Å)", "K2": "6 O (2 at 2.73, 2 at 2.78 and 2 at 3.20 Å) and 2 Fe at 3.19 Å", "K3": "5 O (1 at 2.53, 2 at 2.77 and 2 at 2.85 Å) [distorted KO₅ square pyramid]", "Fe": "4 O (2 at 1.85 and 2 at 1.95 Å) [FeO₄ tetrahedron, angles 91 to 116°]", "O1": "2 Fe at 1.95 Å (89° apart) and 5 K (1 at 2.53, 2 at 2.99 and 2 at 3.20 Å)", "O2": "1 Fe at 1.85 Å and 6 K at 2.69 to 2.89 Å"}, "shortest_distances_of_other_pairs_Å": {"Fe–Fe": 2.73, "K–K": 2.87}, "lowest_mixture_of_other_formulas": [{"formula": "K17Fe5O16", "space_group": "Cm", "share_of_atoms": 0.775, "formation_energy_eV_per_atom": -1.629, "structure_is_from": "the Materials Project"}, {"formula": "K4Fe2O5", "space_group": "P2_1/c", "share_of_atoms": 0.225, "formation_energy_eV_per_atom": -1.716, "structure_is_from": "the Materials Project"}], "energy_above_that_mixture_meV_per_atom": 6}, "measured": ["Measured at an unlisted temperature: a = 7.134 Å, b = 11.123 Å, c = 6.515 Å and β = 102.30° (Angewandte Chemie (German Edition) 85, 589, 1973; COD 1528828). The relaxed volume is 0.9% smaller. In the measured cell, the relaxed fractional coordinates put every atom within 0.02 Å of its measured place.", "Measured: volume 18.04 Å³/atom (diffraction)."], "notes_on_the_results": {"notes": ["Through its 4 O, Fe shares an edge with 1 Fe. That count leaves out K.", "The crystal lies 10 meV per atom above another structure of this formula, one built by analogy in space group Cmc2_1. That structure has a formation energy of −1.651 eV per atom and 17.9 Å³ per atom, and is listed with 28 atoms in its primitive cell. On its own mesh of k-points, that structure's gap is 3.1 eV in r²SCAN+U (a full calculation may find another magnetic order, and a gap that differs by about 1 eV).", "The relaxed crystal is itself among the listed phases, one from the Materials Project, and the Materials Project or the COD lists a sample in its space group.", "Occupations of the d shells' natural orbitals, out of 1 for each spin, with U = 2.5 eV on Fe: Fe, majority 1.00 × 2, 0.99 × 3 and minority 0.25, 0.23, 0.22, 0.15, 0.12.", "The band gap is direct, at Γ."]}, "run_times": {"relaxation_and_ground_state": ["r²SCAN+U single point, 7 runs (14 atoms): from 10 s (36 k-points, light settings) to 20 s (36 k-points, spin-polarised, light settings) on 4 vCPUs (AMD EPYC), summing to 1.8 min.", "r²SCAN+U single point, 12 runs (spin-polarised): from 8 s (28 atoms, 20 k-points, light settings) to 20 s (14 atoms, 160 k-points) on 16 vCPUs (AMD EPYC), summing to 2.2 min.", "r²SCAN+U relaxation, 2 runs (14 atoms, 36 k-points, spin-polarised): 11 s (6 steps) and 15 s (5 steps) on 16 vCPUs (AMD EPYC).", "r²SCAN+U single point with band energies, 2 runs (14 atoms, 160 k-points, spin-polarised): 20 s (bands at 5 k-points) and 29 s (bands at 75 k-points) on 16 vCPUs (AMD EPYC).", "Together these used 62 vCPU-minutes."]}}